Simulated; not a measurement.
{"formula": "HfTiO4", "space_group": "I4_1md", "property": "orbital make-up of the electronic states", "method": {"name": "r²SCAN, with Löwdin's projections of the states", "program": "our DFT code", "known_error": "In our tests on 61 crystals, our DFT code and VASP agreed within 0.05 eV on a centre and 1 point on a share nine times in ten, but another choice of orbitals often changes a share by 10 to 60% of itself, and typically moves a centre by 0.1 eV, or by 0.3 for an early metal's d and 0.7 for a metal's p."}, "notes": ["Our DFT code projects the states on free atoms' orbitals, made orthogonal by Löwdin's method, and our own script averages over energy, so counts and shares are approximate.", "A shell's centre is the mean energy of the middle 80% of its filled states, over all its element's atoms, and its marks are the means around their 10% and 90% points. Its count includes its share of the bonds, so a formally empty shell has one too.", "What a shell has below the lowest energy that is counted, as in the 2s bands of N, O and F, is left out, so its count can be short.", "Energies are from the valence-band top, and states are counted down to −12 eV. A shell may have gaps between its marks, so its centre is a mean and needn't be a level. Weight in a distant band can pull a mark far out, and the centre too.", "The shares of the highest filled and the lowest empty state are means over any states that are degenerate with them. Those within 0.3 eV can differ, since a flatter band nearby can outweigh that state.", "The rest of the states lies in shells that aren't named, such as most elements' outer s, or in no orbital, as between the atoms. Most metals' empty p shells aren't projected on, so their neighbours' counts and shares take in part of that weight.", "These states are calculated without spin–orbit coupling, which would split Hf 5d.", "The remaining notes are on the crystal's structure and ground state.", "The gap in r²SCAN is typically 20 to 30% too narrow, by our tests."], "values": {"filled_shells": {"Hf 5d": {"electrons_per_atom": 1.6, "centre_eV": -3.59, "lower_mark_eV": -4.8, "upper_mark_eV": -1.6}, "Ti 3d": {"electrons_per_atom": 1.9, "centre_eV": -3.42, "lower_mark_eV": -4.7, "upper_mark_eV": -1.5}, "O 2p": {"electrons_per_atom": 4.9, "centre_eV": -2.56, "lower_mark_eV": -4.5, "upper_mark_eV": -0.9}}, "shares_within_0.3_eV_of_the_valence_band_top_percent": {"O 2p": 98, "Ti 3d": 1, "the rest": 1}, "shares_within_0.3_eV_of_the_conduction_band_bottom_percent": {"Ti 3d": 85, "O 2p": 8, "Hf 5d": 5, "the rest": 2}, "shares_of_the_highest_filled_state_percent": {"O 2p": 98, "Ti 3d": 2}, "shares_of_the_lowest_empty_state_percent": {"Ti 3d": 84, "Hf 5d": 9, "O 2p": 5, "the rest": 1}}, "structure": {"cell": {"a": 6.678, "c": 6.177}, "sites": [["Hf", "4a", 0, 0, 0], ["Ti", "4a", 0, 0, 0.4995], ["O", "8b", 0, 0.1923, 0.2641], ["O", "8b", 0, 0.1966, 0.7374]], "relaxed_in": "r²SCAN", "starting_structure": "a calculated one from the Alexandria database"}, "ground_state": {"method": "r²SCAN", "program": "our DFT code", "energy_above_hull_meV_per_atom": 50, "magnetic_order": "none"}, "notes_on_the_results": {"notes": ["The remaining notes are on the crystal's structure and ground state.", "Another structure of this formula, one from the Materials Project in space group P1, lies 21 meV per atom below the crystal."]}, "run_times": {"this_property": ["Our DFT code, r²SCAN single point with density of states (12 atoms, 6×6×6 k-mesh, 12×12×12 k-mesh for the density of states): 19 s on 16 vCPUs (AMD EPYC)."]}}